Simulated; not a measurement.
{"formula": "Zr2WO4(PO4)2", "space_group": "Pbcn", "property": "point defect", "of": {"defect": "O vacancy", "site": ["O", "8d", 0.0279, 0.1698, 0.4168]}, "method": {"name": "DD-RSH-CAM supercell at one k-point, with the atoms held where r²SCAN left them after a search in PBEsol, and corrected for its size", "program": "VASP 6.6.1, with our DFT code for the band gap and the permittivities, and pydefect 0.10.1 for the correction", "known_error": "Seven anion vacancies' levels were 0.2 eV from measured ones on average."}, "notes": ["Only the nearest neighbours are listed, so longer bonds may be left out.", "The remaining notes are on the crystal's structure and ground state.", "In a wide-gap oxide of Ti, V, Nb, Ta, Mo or W, the gap in r²SCAN is typically 0 to 15% below the measured edge of absorption, by our tests."], "caution": "Some of these results are doubtful; see the notes after them.", "values": {"host_band_gap_eV": 7.57, "stable_charges": [2, 0], "further_charges_may_be_stable": true, "transition_levels": [{"charges": "+2/0", "above_valence_band_eV": 4.92, "below_conduction_band_eV": 2.66}]}, "structure": {"cell": {"a": 12.385, "b": 9.23, "c": 9.407}, "sites": [["Zr", "8d", 0.1307, 0.226, 0.0479], ["W", "4c", 0, 0.5384, 0.25], ["P", "8d", 0.1433, 0.1169, 0.3947], ["O", "8d", 0.0279, 0.1698, 0.4168], ["O", "8d", 0.0701, 0.3503, 0.8727], ["O", "8d", 0.0939, 0.4263, 0.1602], ["O", "8d", 0.1517, 0.0449, 0.9289], ["O", "8d", 0.1764, 0.1412, 0.239], ["O", "8d", 0.2192, 0.2008, 0.4935]], "relaxed_in": "r²SCAN", "starting_structure": "a calculated one from the Materials Project"}, "ground_state": {"method": "r²SCAN", "program": "our DFT code", "energy_above_hull_meV_per_atom": 5, "magnetic_order": "none"}, "notes_on_the_results": {"notes": ["Charges from +2 to 0 were calculated, in a supercell of 68 atoms whose images lie 9.2 Å apart. There, at one mean-value k-point, away from Γ, VASP relaxed eight defect structures with PBEsol, and then, with r²SCAN, the best at each charge that the defect held. A relaxation stops, often at its first step in the second functional, once it is predicted to gain under 4 meV more in the first or 8 meV in the second, and that gain is counted. One that runs out of steps may have up to 50 meV left. The size correction (after Kumagai and Oba) uses a static permittivity of 8.0 to 9.4 by axis. Of three sites it is on the one that is lowest at a charge of +2, by 0.58 and 0.64 eV in PBEsol. Its other charges were started only there, and on another site its levels may differ. Of the six sites that O has, only three were calculated.", "VASP then ran DD-RSH-CAM on three of the defect's structures and on the perfect cell, with the atoms held. Those are the states that were stable in r²SCAN or might become so, and the hybrid hasn't tested any other charge. The valence-band top is the perfect cell's highest level, moved by r²SCAN's step from its k-point to the true top, and the gap of 7.6 eV is DD-RSH-CAM's by our DFT code. These values leave out spin–orbit coupling, which narrows the ground state's gap by 0.02 eV. DD-RSH-CAM's share of exact exchange falls from 100% at short range to 33% at long range, which is the inverse of the crystal's electronic permittivity, and is half way between at 0.4 Å. Where a band edge is made of d levels whose shell isn't full, DD-RSH-CAM's gap can be far too wide: by 1 to 3 eV in the monoxides from MnO to NiO (Liu et al., 2020, J. Phys.: Condens. Matter 32, 015502). In our tests it is 0.7 eV too wide in TiO₂, whose shell is empty, and in LiCoO₂, whose cobalt has no moment, it is 6.5 eV where HSE06 gives 4.2.", "As the Fermi level rises through the gap, the defect's charge goes from +2 to 0. (+2/0) lies 4.92 eV above the valence-band top and 2.66 eV below the conduction-band bottom. It takes more than one electron at once (negative U), and there the charge +1 lies 0.61 eV higher. No negative state was found to be stable in the gap.", "Counting from the valence-band top, the study from r²SCAN's energies, in HSE06's gap of 5.3 eV, has (+2/0) at 3.12 eV. That puts (+2/0) 2.15 eV below HSE06's conduction-band bottom.", "At a charge of +2, one P atom nearby moves 1.0 Å away from the site, and then has 4 O at 1.50 to 1.68 Å. At a charge of 0, its nearest P (at first 1.53 Å away) moves about 0.4 Å inwards.", "At a charge of 0, DD-RSH-CAM leaves a force of 1.3 eV/Å, net of any in the perfect cell, on an atom, so that state might gain up to some tenths of an eV by relaxing.", "No run was made at a negative charge, since the search stops where PBEsol shows no level of the defect's own for more electrons, so such a state isn't ruled out."]}, "run_times": {"this_property": ["Our DFT code, r²SCAN DFPT permittivity and Born charges with their ground state (68 atoms, 8 k-points, further k-points of its own for the field's response): 80 s on 16 vCPUs (Intel Xeon).", "Our DFT code, RPA@r²SCAN dielectric matrix at one q-point with its ground state (68 atoms, 1 k-point, 4,486 empty bands, 100 eV screening cutoff): 9.8 min on 16 vCPUs (AMD EPYC).", "Our DFT code, DD-RSH-CAM single point (68 atoms, 4 k-points): 4.7 min on 32 vCPUs (AMD EPYC).", "Our DFT code, DD-RSH-CAM's screened stand-in single point with band energies (68 atoms, 4 k-points, bands at 3 k-points): 6.2 min on 32 vCPUs (Intel Xeon).", "Our DFT code, HSE06 single point with band energies (68 atoms, 4 k-points, bands at 3 k-points): 6.5 min on 32 vCPUs (AMD EPYC).", "Our DFT code, r²SCAN single point with band energies (68 atoms, 24 k-points, bands at 4 k-points): 24 s on 16 vCPUs (AMD EPYC).", "Our DFT code, r²SCAN DFPT Γ-point phonons, permittivity and Born charges with their ground state (68 atoms, 8 k-points, further k-points of its own for the field's response): 4.9 min on 16 vCPUs (AMD EPYC).", "pydefect, finite-size charge corrections, 10 runs: 2 to 3 s each on 4 vCPUs (AMD EPYC), summing to 27 s.", "Its runs, timed or not, include those on the perfect crystal, and the semilocal search for the defect's structures."]}}